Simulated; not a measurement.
{"film": "amorphous In–Ga–Zn oxide (In:Ga:Zn = 3:2:1)", "defect": "an oxygen vacancy", "method": "Plane-wave PAW DFT in our DFT code, at the one k-point (¼, ¼, ¼) and at the film's own fixed lattice. r²SCAN found the structures, with the middle of a smooth cutoff at 330 eV in the searches and then at 540 eV. HSE06, DD-PBE0 and HISS are single points at those structures, at 510 eV. DD-PBE0 has 1/ε∞ = 0.267 of exact exchange, by the film's calculated ε∞, and HISS is a double range-separated hybrid. An even number of electrons was relaxed without spin, and then tested for a lower magnetic state in r²SCAN, but in the hybrids only at saddles with a narrow gap. \"HSE06, relaxed\" is no single point, but has each structure converged again in HSE06. At each charge DFT relaxed starting structures about the site, and for a full shell that stayed there a learned potential proposed more. The lowest form at the site was taken, which needn't be the lowest in the cell. Where hops were searched, it then settled, step by step, into any lower minimum that it reaches with its electrons kept, either over less than 0.2 eV or, if that minimum is no hop away, by a way no higher than its lowest hop. Values are for the settled form unless they say otherwise. A vacancy lies at that O site of the perfect film which is left over when all O are matched to those by the least movement, so it can move while trapped electrons stay on some of the same metals. An ionised one often settles at another site, and its main level then includes that move. Annealing, which wasn't done, would let an ionised one find lower sites and the glass close up further about it, and so raise its levels. A formation energy has the Fermi level at the conduction edge, counts O from ½O₂ and H from ½H₂ at rest, and has Kumagai and Oba's correction for a charge's images. A level (q/q′) is the Fermi level at which those charges tie. Levels are counted from the same method's conduction edge in the perfect cell, with its atoms at rest, so a negative one is in the gap and a positive one in the band. A hop moves an O or H by over 1.5 Å to another site, or changes what an H is bonded to. It keeps any trapped electrons at every minimum and saddle on its way, and in r²SCAN has a barrier back of at least 0.15 eV. Its barrier is r²SCAN's highest saddle over the start, with no zero-point energy or correction for images. Where it has several, those within 0.1 eV of that one were tested too, and some lower ones, as where its prefactor is large. Its rate adds the waiting time over any of them that lengthens the wait by a quarter or more in some method. An untested one may still be the slowest. A rate is along that one way, and counts no time in any minimum but the start. A hop's end may fall further. A single hop may be undone, so these aren't the activation energies of diffusion. Rates are from harmonic transition-state theory with quantum modes and no thermal expansion, times Skodje and Truhlar's tunnelling factor for a parabolic barrier. A prefactor is one saddle's rate divided by exp(−barrier/kT), so it includes the zero-point energy, which the barrier leaves out. Every method's rate has r²SCAN's prefactor, in which any other mode within 15 cm⁻¹ of zero counts as 15. A site that has no such form, as one that traps nothing, has no value. A hop is a site's lowest of its sort in r²SCAN, even where the defect would sooner ionise. A site has no value where none of that sort was converged, and may have none where its search suggests a lower one, so those that have one needn't be typical. Nor has it one in a method in which the hop is shallow, with a filled level at its start or a counted saddle over the conduction edge or within 0.3 eV of it. Two sites of a cell that give the same values, as where they lead to one form, count once. Each quantity is over the sites that have it in all the methods shown, and a method that lacks over a fifth of its sites isn't shown. Sites are grouped by the metals about the vacant site, the hydroxyl's O or the hydride, and for a level about the O that was taken out.", "film's_making": "The film is modelled by 8 cubic, periodic and stoichiometric cells of 174 atoms, with no surface and no hydrogen of their own. A learned potential cooled each from a melt, at 10 K/ps from 1,900 to 700 K, at no pressure. r²SCAN relaxed the cells to zero pressure, though a cube keeps a shear stress of about 1 GPa, and aged them: it put a vacancy (neutral, and +2) or a proton at each O, or a hydride beside each metal atom, relaxed, undid that and relaxed again, and kept any form that was over 0.04 eV lower with no O–O or metal–metal bond. A wider search can still find lower ones. A sputtered or ALD film isn't made so, and its structure may differ.", "known_errors": {"levels": "At 34 sites r²SCAN's search was repeated with twice the effort and another seed. Of their 60 forms, 49 kept their energy within 0.05 eV. Seven came out lower, by up to 0.4 eV (about 30% of r²SCAN's gap), and four higher, by up to 0.75. Forms in five compositions were relaxed again in cells eight times as large, in r²SCAN at the lower cutoff and with no new search. Some bare vacancies then gave their electrons to the band, and fell by 0.4 to 1.5 eV (30% of r²SCAN's gap or more), so the small cell can hold forms that a film wouldn't. They were all three neutral ones whose filled level lay within 0.3 eV of the conduction edge, three of 13 from there to 0.7, and seven of nine at +1 within 0.6, but none of 13 deeper forms. With electrons kept at the defect, 39 levels moved by 0.05 eV (root mean square; 4% of that gap), and 81 formation energies by 0.06, but 20 others, in which more than five atoms move over 0.5 Å, by 0.18 (15%). At the same structures, 16 r²SCAN levels differed in VASP by 0.04 eV, and 40 formation energies by 0.07 (root mean squares; 3 and 5% of the gap). From each method's conduction edge, 29 levels lay on average 0.57 eV higher in r²SCAN than in the RPA with G₀W₀'s edge, and 0.40 higher in HSE06 (19 and 14% of G₀W₀'s gap). DD-PBE0's and HISS's differed from the RPA's by 2 and 5% of it (root mean squares), though their gaps are 17% wider. Where the ionised vacancy barely stays at its site, how far it settles depends on the search. ", "hops": "At 34 sites r²SCAN's search was repeated with twice the effort and another seed. Of their 50 lowest barriers, 37 stayed within 0.05 eV. The rest moved by a median of 24%, and three several-fold, mostly as the defect began in another form. At the full cutoff and with opposite finite differences, 12 hops' r²SCAN prefactors moved by 0.08 of a decade (root mean square; 20%), but the harmonic approximation itself wasn't tested. Converged again in cells eight times as large, in r²SCAN at the lower cutoff, 61 barriers moved by 0.10 eV (root mean square; 12% of their mean), and most where the defect rearranges the film widely. Nine more had saddles whose filled level lay over r²SCAN's conduction edge or within 0.3 eV of it, and at least four of those ionised. Even with their electrons kept at the defect, the nine fell by 25% on average (17% in HSE06 at those structures), and two by over 75%. At the same structures, 31 r²SCAN barriers differed in VASP by 0.05 eV (root mean square; 6%). Against the RPA at the same structures, 36 barriers of defects with H were on average 12% lower in r²SCAN, and 7 to 8% in HSE06 and DD-PBE0, while HISS's scattered by 12%. For 24 of bare vacancies, the root mean square difference was 5% in HSE06 and DD-PBE0, 10% in r²SCAN and 14% in HISS. "}, "lab_check": {"levels": "We found no measured thermodynamic level or formation energy of this defect in an amorphous film, so those and their trends with composition are unchecked. In crystalline ZnO, each method makes the vacancy deep, with no stable +1 charge, as is observed. Its filled level's depth there was 32% (1.0 eV) less than its absorption peak's energy in HSE06, which misses our bar of 0.8 eV, and 9 to 11% less in DD-PBE0 and HISS. With no bar set, 53 neutral vacancies' filled levels in amorphous InGaZnO₄ were compared with the mean optical depths of states in two sorts of transistor, which were put down to vacancies only by comparison with DFT. On average HSE06's were 17 and 31% too shallow, DD-PBE0's 36 and 13% too deep, and HISS's within 15%. HSE06's gap of amorphous InGaZnO₄ is 21% under measured ones, and DD-PBE0's and HISS's are 8 to 9% over.", "hops": "We found no measured barrier or rate that is known to be this defect's, so these values are unchecked. Models of films' anneals and transistors' drift that were built on like calculations have missed their tests against measurements."}, "density_g/cm³": 6.15, "sites": "32 in 8 cells, each chosen at random, apart from its cell's others", "mean_gap_eV": {"r²SCAN": 1.33, "HSE06": 2.41, "HISS": 3.34, "HSE06, relaxed": 2.49}, "sites_that_trap_no_further_electrons_in_r²SCAN,_which_alone_searched_them": 0, "other_sites_by_their_stable_charge_at_the_conduction_edge,_before_any_hop": {"r²SCAN": {"+2": 31, "0": 1}, "HSE06": {"+2": 29, "0": 3}, "HISS": {"0": 16, "+2": 16}, "HSE06, relaxed": {"+2": 21, "0": 8}}, "sites_whose_lowest_way_out_found_in_r²SCAN_is_to_ionise,_by_charge": {"0": 31}, "the level (+2/0) from the conduction edge, in eV": {"sites": 29, "mean": {"r²SCAN": 0.47, "HSE06": 0.3, "HISS": 0.0, "HSE06, relaxed": 0.25}, "standard_deviation": {"r²SCAN": 0.32, "HSE06": 0.31, "HISS": 0.32, "HSE06, relaxed": 0.31}, "least": {"r²SCAN": -0.08, "HSE06": -0.21, "HISS": -0.61, "HSE06, relaxed": -0.25}, "most": {"r²SCAN": 1.1, "HSE06": 0.95, "HISS": 0.64, "HSE06, relaxed": 0.88}, "HSE06's_mean_by_the_metals": {"In2Ga": "0.28 at 3 sites", "In2Ga2": "0.38 at 4 sites", "In2GaZn": "0.37 at 4 sites", "In3Ga": "0.21 at 3 sites", "InGa2": "0.66 at 3 sites", "InGaZn": "-0.02 at 3 sites"}, "note": "At 1 of the film's sites the form at charge 0 lies over 1 eV above another trap that its search found, and such sites raise the mean. At 5 of those 29 sites it rests on a form that is shallow in r²SCAN, with a filled level over the conduction edge or within 0.3 eV of it, and half or more of such forms ionised in a larger cell."}, "the level (+2/0) from the conduction edge once each charge has made the most downhill of its lowest few hops, if any, in eV": {"sites": 28, "mean": {"r²SCAN": 0.67, "HSE06": 0.5, "HISS": 0.21, "HSE06, relaxed": 0.46}, "standard_deviation": {"r²SCAN": 0.26, "HSE06": 0.26, "HISS": 0.28, "HSE06, relaxed": 0.25}, "least": {"r²SCAN": 0.16, "HSE06": -0.01, "HISS": -0.31, "HSE06, relaxed": -0.04}, "most": {"r²SCAN": 1.1, "HSE06": 0.95, "HISS": 0.64, "HSE06, relaxed": 0.88}, "HSE06's_mean_by_the_metals": {"In2Ga": "0.34 at 3 sites", "In2Ga2": "0.61 at 3 sites", "In2GaZn": "0.67 at 4 sites", "In3Ga": "0.49 at 4 sites", "InGaZn": "0.36 at 3 sites"}, "note": "At 1 of the film's sites the form at charge 0 lies over 1 eV above another trap that its search found, and such sites raise the mean. At 5 of those 28 sites it rests on a form that is shallow in r²SCAN, with a filled level over the conduction edge or within 0.3 eV of it, and half or more of such forms ionised in a larger cell."}, "the level (+2/0) from the conduction edge with both charges at the chosen site, before any settling elsewhere, in eV": {"sites": 28, "mean": {"r²SCAN": 0.31, "HSE06": 0.12, "HISS": -0.19, "HSE06, relaxed": 0.08}, "standard_deviation": {"r²SCAN": 0.29, "HSE06": 0.28, "HISS": 0.28, "HSE06, relaxed": 0.28}, "least": {"r²SCAN": -0.12, "HSE06": -0.29, "HISS": -0.61, "HSE06, relaxed": -0.32}, "most": {"r²SCAN": 0.95, "HSE06": 0.71, "HISS": 0.35, "HSE06, relaxed": 0.67}, "HSE06's_mean_by_the_metals": {"In2Ga": "0.22 at 3 sites", "In2Ga2": "-0.05 at 3 sites", "In2GaZn": "0.27 at 4 sites", "In3Ga": "0.07 at 3 sites", "InGa2": "0.47 at 3 sites", "InGaZn": "-0.02 at 3 sites"}, "note": "At 1 of the film's sites the form at charge 0 lies over 1 eV above another trap that its search found, and such sites raise the mean. At 5 of those 28 sites it rests on a form that is shallow in r²SCAN, with a filled level over the conduction edge or within 0.3 eV of it, and half or more of such forms ionised in a larger cell."}, "the formation energy at charge +2, in eV": {"sites": 32, "mean": {"r²SCAN": 2.76, "HSE06": 2.92, "HISS": 3.99, "HSE06, relaxed": 3.0}, "standard_deviation": {"r²SCAN": 0.57, "HSE06": 0.57, "HISS": 0.61, "HSE06, relaxed": 0.57}, "least": {"r²SCAN": 1.81, "HSE06": 1.92, "HISS": 2.88, "HSE06, relaxed": 2.0}, "most": {"r²SCAN": 3.95, "HSE06": 4.05, "HISS": 5.19, "HSE06, relaxed": 4.15}, "HSE06's_mean_by_the_metals": {"In2Ga": "2.57 at 4 sites", "In2GaZn": "2.93 at 4 sites", "In3Ga": "3.08 at 3 sites", "In4": "2.96 at 4 sites", "InGa2": "2.90 at 4 sites", "InGa2Zn": "3.04 at 3 sites", "InGaZn": "3.55 at 3 sites"}}, "the formation energy at charge 0, in eV": {"sites": 29, "mean": {"r²SCAN": 3.73, "HSE06": 3.54, "HISS": 4.01, "HSE06, relaxed": 3.54}, "standard_deviation": {"r²SCAN": 0.38, "HSE06": 0.39, "HISS": 0.43, "HSE06, relaxed": 0.39}, "least": {"r²SCAN": 2.8, "HSE06": 2.6, "HISS": 2.99, "HSE06, relaxed": 2.59}, "most": {"r²SCAN": 4.28, "HSE06": 4.08, "HISS": 4.55, "HSE06, relaxed": 4.07}, "HSE06's_mean_by_the_metals": {"In2Ga": "3.26 at 3 sites", "In2Ga2": "3.49 at 3 sites", "In2GaZn": "3.92 at 4 sites", "In3Ga": "3.68 at 3 sites", "InGa2": "3.90 at 3 sites", "InGaZn": "3.54 at 4 sites"}, "note": "At 1 of the film's sites the form at charge 0 lies over 1 eV above another trap that its search found, and such sites raise the mean. At 5 of those 29 sites it rests on a form that is shallow in r²SCAN, with a filled level over the conduction edge or within 0.3 eV of it, and half or more of such forms ionised in a larger cell."}, "the trapped electrons' Kohn–Sham level, where it's the highest filled one, at charge 0, from the conduction edge, in eV": {"sites": 29, "mean": {"r²SCAN": -0.55, "HSE06": -1.08, "HISS": -1.56, "HSE06, relaxed": -1.22}, "standard_deviation": {"r²SCAN": 0.31, "HSE06": 0.39, "HISS": 0.49, "HSE06, relaxed": 0.31}, "least": {"r²SCAN": -1.19, "HSE06": -1.85, "HISS": -2.52, "HSE06, relaxed": -1.86}, "most": {"r²SCAN": -0.02, "HSE06": -0.34, "HISS": -0.59, "HSE06, relaxed": -0.69}, "HSE06's_mean_by_the_metals": {"In2Ga": "-0.69 at 3 sites", "In2Ga2": "-1.12 at 3 sites", "In2GaZn": "-1.15 at 4 sites", "In3Ga": "-0.81 at 3 sites", "InGa2": "-1.27 at 3 sites", "InGaZn": "-1.18 at 4 sites"}, "note": "It leaves out any site whose level is buried in the valence band in one of these methods, and so may be too shallow. At 5 of those 29 sites it rests on a form that is shallow in r²SCAN, with a filled level over the conduction edge or within 0.3 eV of it, and half or more of such forms ionised in a larger cell."}, "log10 of the rate per second of the lowest hop found at charge +2 (the vacancy moves), at 100 °C": {"sites": 27, "mean": {"r²SCAN": 5.3, "HSE06": 4.9, "HISS": 4.1, "HSE06, relaxed": 4.9}, "standard_deviation": {"r²SCAN": 3.8, "HSE06": 3.9, "HISS": 4.4, "HSE06, relaxed": 3.8}}, "log10 of the rate per second of the lowest hop found at charge +2 (the vacancy moves), at 250 °C": {"sites": 27, "mean": {"r²SCAN": 7.5, "HSE06": 7.2, "HISS": 6.6, "HSE06, relaxed": 7.2}, "standard_deviation": {"r²SCAN": 2.7, "HSE06": 2.7, "HISS": 3.1, "HSE06, relaxed": 2.7}}, "log10 of the rate per second of the lowest hop found at charge +2 (the vacancy moves), at 400 °C": {"sites": 27, "mean": {"r²SCAN": 8.7, "HSE06": 8.5, "HISS": 8.0, "HSE06, relaxed": 8.5}, "standard_deviation": {"r²SCAN": 2.1, "HSE06": 2.1, "HISS": 2.4, "HSE06, relaxed": 2.1}}, "log10 of the rate per second of the lowest hop found at charge 0 (the vacancy moves), at 100 °C": {"sites": 15}, "log10 of the rate per second of the lowest hop found at charge 0 (the vacancy moves), at 250 °C": {"sites": 15}, "log10 of the rate per second of the lowest hop found at charge 0 (the vacancy moves), at 400 °C": {"sites": 15}}